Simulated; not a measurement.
{"formula": "Rb2CdMnF6", "space_group": "Fm-3m", "property": "magnetic ground state among collinear orders", "method": {"name": "r²SCAN+U (U = 1.7 eV on Mn)", "program": "dft", "known_error": "On oxides and halides with a U in our tests, it told rightly whether a magnet has a net moment or is an antiferromagnet in 158 of 184, missed measured ordered moments by 0.3 μB on average, and gave an order to 10 of 11 that really have none. Its competing phases and elements may have used any of our builds. Put on one zero, their energies agreed within 0.13 meV per atom in nine of ten, but about one magnetic run in fifty ended in another state."}, "notes": ["The moments are spins alone, and a site's is that within a sphere whose radius is about 0.4 of its atom's shortest bond.", "In our tests on five chlorides and bromides, the gap in r²SCAN with a U was up to 1.5 eV too narrow. We have tested no fluoride, whose gap may be several eV too narrow."], "caution": "Some of these results are doubtful; see the notes after them.", "values": {"magnetic_order": "antiferromagnetic", "kind_of_order_is_decided_in_this_method": true, "net_moment_μB_per_formula_unit": 0.0, "site_moments_μB": {"Mn": [4.25, -4.25]}, "list_of_orders": [{"order": "the ground state's order (spins opposed in 2/3 of the Mn–Mn pairs at 6.12 Å)", "energy_meV_per_magnetic_atom": -3.4}, {"order": "spins opposed in half of the Mn–Mn pairs at 6.12 Å", "energy_meV_per_magnetic_atom": -2.4}, {"order": "parallel spins", "energy_meV_per_magnetic_atom": 0}]}, "structure": {"cell": {"a": 8.65}, "sites": [["Rb", "8c", 0.25, 0.25, 0.25], ["Cd", "4a", 0, 0, 0], ["Mn", "4b", 0.5, 0.5, 0.5], ["F", "24e", 0.2564, 0, 0]], "relaxed_in": "r²SCAN+U (U = 1.7 eV on Mn)", "starting_structure": "a calculated one from the Alexandria database"}, "ground_state": {"method": "r²SCAN+U", "program": "dft", "energy_above_hull_meV_per_atom": 0}, "notes_on_the_results": {"notes": ["By their coarse meshes of k-points, the list's energies can be several meV off.", "Spins are opposed in 2/3 of the Mn–Mn pairs at 6.12 Å and in none at 8.65 Å. The spins form alternating (100) layers, 4.3 Å apart. With its spins parallel, the net moment is 5.00 μB per formula unit, which counts the spin outside the spheres too.", "This is the lowest state found from three collinear starts. The list's distances and energies, per Mn, are from rougher runs with fewer k-points, on the structure relaxed from parallel spins. With the full k-points, and relaxed only where that promised a gain, this state lies 3.3 meV per Mn below parallel spins. Relaxing this order promised next to no gain, so its structure is the one to which the parallel start relaxed."]}}